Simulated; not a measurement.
{"material": "Tl(0001) on Al-ended AlB₂(0001) (aluminium diboride structure)", "family": "metal films on borides", "design": {"metal": "Tl(0001)", "substrate": "AlB2(0001):Al"}, "interface": "Tl(0001) on Al-ended AlB₂(0001) (aluminium diboride structure)", "metal_structure": "hcp", "model": "A clean film on a clean face, at 0 K. It is strained to a common cell with at least six of its atoms to a layer, and never to a smaller one or a multiple of that, even where the two lattices match, so it usually meets the face at many different sites. The work of adhesion is the work to part them, or twice the metal's surface energy if that is less. The contact angle follows from it by the Young–Dupré equation.", "method": "r²SCAN+rVV10 with PAW at 450 eV, in the DFT code. The learned potential PET-MAD searched for the face's reconstruction and the film's placing, and DFT relaxed the lowest that it found, with the ceramic's lower half held and the film's outer layers rigid. There is no dipole correction. Each material's crystal and surface energy, and an insulator's band edges, were calculated once beforehand, and aren't among this design's timed runs.", "check_against_measurements": {"summary": "The work of adhesion was compared with published wetting, mostly read at second hand (Samsonov 1973, Passerone 2006 and 2007, and others). Nearly all is of liquid drops, whose works were divided by 0.78, the median ratio of the liquids' measured tensions to the calculated surface energies. On 18 pairs, changes were 1.21 J/m² off, against 1.36 for predicting none. All 18 were calculated to wet fully, though 13 were measured at over 90°, perhaps on oxidised faces. Each value is then twice the metal's surface energy, whatever the substrate. With one disputed pair, Cu on TiB₂, the method is no better than predicting no change. The height is unchecked. Those pairs are all on TiB₂, ZrB₂ and HfB₂, so the other borides are unchecked, as are films of Sb, Bi and compounds.", "properties": {"work of adhesion": {"bar": "missed, with an error in a change of 1.21 J/m² where at most 0.45 was allowed, and 55% of signs right where 80% were needed", "least_change_taken_as_resolved": "1.3 J/m²"}}}, "known_limit": "The work to part is the strained film's, while the metal's surface energy is the unstrained one. The contact angle, the cap on the work of adhesion and any interface energy therefore mix the two, and may be biased where the strain changes the film's area by over 5%, as it does in this cell. The size of that bias wasn't calculated.", "warnings": ["This face's ending names its highest atoms, or an ionic crystal's highest cation, which needn't make up its whole outer plane."], "work_of_adhesion_J_per_m2": 0.94, "work_to_part_J_per_m2": 1.08, "work_to_part_before_sides_relax_J_per_m2": 1.16, "work_to_part_by_PET_MAD_J_per_m2": 1.03, "contact_angle_degrees": 0, "metal_surface_energy_J_per_m2": 0.47, "ceramic_surface_energy_mean_of_both_faces_J_per_m2": 1.58, "first_layer_above_highest_ceramic_atom_angstrom": 2.7, "first_layer_to_nearest_ceramic_atom": {"Tl–B": {"least_angstrom": 4.41, "mean_angstrom": 4.51}, "Tl–Al": {"least_angstrom": 2.9, "mean_angstrom": 2.96}}, "in_the_top_angstrom_of_a_cell_of_the_bare_face": "1 Al", "area_angstrom2": 69.8, "film_principal_strains": [-0.0271, -0.0271], "angle_as_laid_between_film_shortest_in_plane_bond_and_face_shortest_repeat_degrees": 19.1, "k_mesh": [3, 3, 1], "crystals": ["AlB₂ is indexed in P6/mmm, with a = 2.994 Å, c = 3.259 Å, as DFT relaxed it. It started from the Materials Project's entry mp-944, which PET-MAD relaxed first."], "structure_relaxed_by_PET_MAD": {"cell_angstrom": [[8.981, 0.0, 0.0], [-4.49, 7.777, 0.0], [0.0, 0.0, 30.526]], "elements": ["B", "B", "B", "B", "B", "B", "B", "B", "B", "B", "B", "B", "B", "B", "B", "B", "B", "B", "Al", "Al", "Al", "Al", "Al", "Al", "Al", "Al", "Al", "B", "B", "B", "B", "B", "B", "B", "B", "B", "B", "B", "B", "B", "B", "B", "B", "B", "B", "Al", "Al", "Al", "Al", "Al", "Al", "Al", "Al", "Al", "B", "B", "B", "B", "B", "B", "B", "B", "B", "B", "B", "B", "B", "B", "B", "B", "B", "B", "Al", "Al", "Al", "Al", "Al", "Al", "Al", "Al", "Al", "Tl", "Tl", "Tl", "Tl", "Tl", "Tl", "Tl", "Tl", "Tl", "Tl", "Tl", "Tl", "Tl", "Tl", "Tl", "Tl", "Tl", "Tl", "Tl", "Tl", "Tl", "Tl", "Tl", "Tl", "Tl", "Tl", "Tl", "Tl"], "positions_angstrom": [[1.505, 0.861, 5.5], [0.008, 3.454, 5.5], [-1.488, 6.046, 5.5], [4.498, 0.861, 5.5], [3.002, 3.454, 5.5], [1.505, 6.046, 5.5], [7.492, 0.861, 5.5], [5.995, 3.454, 5.5], [4.498, 6.046, 5.5], [0.008, 1.725, 5.5], [-1.489, 4.317, 5.5], [-2.985, 6.91, 5.5], [3.002, 1.725, 5.5], [1.505, 4.317, 5.5], [0.008, 6.91, 5.5], [5.995, 1.725, 5.5], [4.498, 4.317, 5.5], [3.002, 6.91, 5.5], [-4.482, 7.775, 6.964], [-1.488, 2.59, 6.964], [-2.985, 5.183, 6.964], [-1.488, 7.775, 6.964], [1.506, 2.59, 6.964], [0.009, 5.183, 6.964], [1.506, 7.775, 6.964], [4.499, 2.59, 6.964], [3.002, 5.183, 6.964], [1.497, 0.864, 8.723], [0.0, 3.457, 8.723], [-1.497, 6.049, 8.723], [4.49, 0.864, 8.723], [2.994, 3.457, 8.723], [1.497, 6.049, 8.723], [7.484, 0.864, 8.723], [5.987, 3.457, 8.723], [4.49, 6.049, 8.723], [0.0, 1.728, 8.723], [-1.497, 4.321, 8.723], [-2.994, 6.913, 8.723], [2.994, 1.728, 8.723], [1.497, 4.321, 8.723], [0.0, 6.913, 8.723], [5.987, 1.728, 8.723], [4.49, 4.321, 8.723], [2.994, 6.913, 8.723], [-0.007, -0.002, 10.335], [-1.505, 2.592, 10.33], [-3.001, 5.186, 10.33], [2.988, 0.001, 10.33], [1.489, 2.59, 10.329], [-0.007, 5.184, 10.325], [5.982, -0.001, 10.33], [4.483, 2.591, 10.335], [2.987, 5.182, 10.33], [1.494, 0.859, 11.97], [-0.008, 3.448, 11.965], [-1.497, 6.049, 11.964], [4.493, 0.861, 11.963], [2.992, 3.445, 11.959], [1.499, 6.039, 11.962], [7.483, 0.857, 11.974], [5.982, 3.453, 11.954], [4.49, 6.043, 11.974], [-0.007, 1.72, 11.954], [-1.504, 4.319, 11.964], [-2.995, 6.912, 11.956], [2.991, 1.722, 11.971], [1.492, 4.309, 11.962], [0.003, 6.91, 11.961], [5.985, 1.725, 11.969], [4.487, 4.314, 11.971], [2.996, 6.905, 11.962], [-0.0, -0.01, 13.671], [-1.54, 2.612, 13.629], [-2.989, 5.218, 13.631], [3.02, 0.013, 13.624], [1.444, 2.572, 13.62], [-0.008, 5.186, 13.583], [6.009, -0.028, 13.615], [4.486, 2.59, 13.678], [2.98, 5.136, 13.613], [9.612, 8.386, 16.335], [7.129, 10.648, 16.291], [7.724, 13.984, 16.313], [3.936, 9.497, 16.277], [10.331, 11.676, 16.288], [1.944, 15.008, 16.315], [4.538, 12.825, 16.443], [3.884, 14.694, 19.402], [5.814, 9.132, 19.335], [6.456, 12.462, 19.394], [11.585, 8.025, 19.353], [9.016, 10.245, 19.386], [9.655, 13.571, 19.35], [3.236, 11.348, 19.38], [9.672, 8.37, 22.267], [7.106, 10.592, 22.267], [7.747, 13.926, 22.267], [3.899, 9.481, 22.267], [10.313, 11.704, 22.267], [1.974, 15.037, 22.267], [4.54, 12.815, 22.267], [3.899, 14.666, 25.026], [5.823, 9.111, 25.026], [6.464, 12.444, 25.026], [11.596, 8.0, 25.026], [9.03, 10.222, 25.026], [9.672, 13.555, 25.026], [3.257, 11.333, 25.026]]}, "structure_relaxed_by_DFT": {"cell_angstrom": [[8.981, 0.0, 0.0], [-4.49, 7.777, 0.0], [0.0, 0.0, 30.526]], "elements": ["B", "B", "B", "B", "B", "B", "B", "B", "B", "B", "B", "B", "B", "B", "B", "B", "B", "B", "Al", "Al", "Al", "Al", "Al", "Al", "Al", "Al", "Al", "B", "B", "B", "B", "B", "B", "B", "B", "B", "B", "B", "B", "B", "B", "B", "B", "B", "B", "Al", "Al", "Al", "Al", "Al", "Al", "Al", "Al", "Al", "B", "B", "B", "B", "B", "B", "B", "B", "B", "B", "B", "B", "B", "B", "B", "B", "B", "B", "Al", "Al", "Al", "Al", "Al", "Al", "Al", "Al", "Al", "Tl", "Tl", "Tl", "Tl", "Tl", "Tl", "Tl", "Tl", "Tl", "Tl", "Tl", "Tl", "Tl", "Tl", "Tl", "Tl", "Tl", "Tl", "Tl", "Tl", "Tl", "Tl", "Tl", "Tl", "Tl", "Tl", "Tl", "Tl"], "positions_angstrom": [[1.505, 0.861, 5.5], [0.008, 3.454, 5.5], [-1.488, 6.046, 5.5], [4.498, 0.861, 5.5], [3.002, 3.454, 5.5], [1.505, 6.046, 5.5], [7.492, 0.861, 5.5], [5.995, 3.454, 5.5], [4.498, 6.046, 5.5], [0.008, 1.725, 5.5], [-1.489, 4.317, 5.5], [-2.985, 6.91, 5.5], [3.002, 1.725, 5.5], [1.505, 4.317, 5.5], [0.008, 6.91, 5.5], [5.995, 1.725, 5.5], [4.498, 4.317, 5.5], [3.002, 6.91, 5.5], [-4.482, 7.775, 6.964], [-1.488, 2.59, 6.964], [-2.985, 5.183, 6.964], [-1.488, 7.775, 6.964], [1.506, 2.59, 6.964], [0.009, 5.183, 6.964], [1.506, 7.775, 6.964], [4.499, 2.59, 6.964], [3.002, 5.183, 6.964], [1.497, 0.864, 8.723], [0.0, 3.457, 8.723], [-1.497, 6.049, 8.723], [4.49, 0.864, 8.723], [2.994, 3.457, 8.723], [1.497, 6.049, 8.723], [7.484, 0.864, 8.723], [5.987, 3.457, 8.723], [4.49, 6.049, 8.723], [0.0, 1.728, 8.723], [-1.497, 4.321, 8.723], [-2.994, 6.913, 8.723], [2.994, 1.728, 8.723], [1.497, 4.321, 8.723], [0.0, 6.913, 8.723], [5.987, 1.728, 8.723], [4.49, 4.321, 8.723], [2.994, 6.913, 8.723], [-0.0, 0.001, 10.328], [-1.499, 2.592, 10.324], [-2.993, 5.187, 10.325], [2.992, 0.003, 10.324], [1.495, 2.594, 10.323], [-0.001, 5.186, 10.319], [5.987, 0.0, 10.323], [4.489, 2.594, 10.327], [2.995, 5.186, 10.324], [1.497, 0.864, 11.994], [0.0, 3.457, 11.978], [-1.499, 6.051, 11.978], [4.491, 0.866, 11.974], [2.994, 3.457, 11.973], [1.498, 6.052, 11.976], [7.486, 0.868, 11.991], [5.986, 3.459, 11.972], [4.489, 6.053, 11.998], [-0.002, 1.729, 11.975], [-1.498, 4.322, 11.981], [-2.993, 6.917, 11.977], [2.994, 1.732, 11.985], [1.497, 4.321, 11.977], [0.001, 6.916, 11.98], [5.986, 1.73, 11.988], [4.492, 4.322, 11.992], [2.996, 6.914, 11.977], [0.006, 0.003, 13.715], [-1.522, 2.605, 13.683], [-2.979, 5.212, 13.681], [3.021, 0.024, 13.681], [1.467, 2.594, 13.674], [-0.0, 5.19, 13.657], [6.008, -0.019, 13.672], [4.49, 2.592, 13.704], [2.99, 5.155, 13.672], [9.615, 8.398, 16.413], [7.128, 10.638, 16.384], [7.74, 13.993, 16.406], [3.934, 9.49, 16.377], [10.322, 11.674, 16.361], [1.933, 15.015, 16.389], [4.541, 12.826, 16.555], [3.882, 14.69, 19.325], [5.812, 9.133, 19.272], [6.466, 12.463, 19.325], [11.579, 8.018, 19.288], [9.019, 10.242, 19.303], [9.671, 13.564, 19.276], [3.241, 11.337, 19.314], [9.669, 8.375, 22.082], [7.103, 10.597, 22.082], [7.745, 13.93, 22.082], [3.896, 9.486, 22.082], [10.31, 11.708, 22.082], [1.971, 15.041, 22.082], [4.537, 12.819, 22.082], [3.896, 14.671, 24.84], [5.82, 9.115, 24.84], [6.462, 12.449, 24.84], [11.593, 8.004, 24.84], [9.028, 10.226, 24.84], [9.669, 13.56, 24.84], [3.254, 11.338, 24.84]]}, "work_of_adhesion_is_capped": "The calculated work to part is larger than the metal's own work of cohesion, so the work of adhesion is the latter. The work to part is the interface's, and a margin of under about 0.1 J/m² doesn't settle which would break first.", "run_times": ["search of a film's placings with PET-MAD (109 atoms): 41 s on 16 vCPUs (AMD EPYC).", "r²SCAN+rVV10 relaxation of a slab, 5 runs (28 to 109 atoms): 37 to 124 s each on 16 vCPUs (AMD EPYC)."]}